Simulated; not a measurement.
{"formula": "NaFe3(CO3)4", "space_group": "R32", "property": "altermagnetism and spin splitting", "method": {"name": "r²SCAN+U (U = 2.5 eV on Fe)", "program": "dft", "known_error": "Its classing of a given order agreed with a second analysis for all 137 antiferromagnets in our tests, so it is as sure as the calculated order and structure."}, "notes": ["These values belong to the calculated collinear order, which may well not be the real one, and another order would have others.", "The remaining notes are on the crystal's structure and ground state.", "r²SCAN+U can choose the wrong magnetic order, or give one to a crystal that really has none."], "caution": "The crystal's structure or ground state is in some doubt; see the notes after the results.", "values": {"is_altermagnet": false, "largest_spin_moment_within_a_sphere_μB": 3.69}, "structure": {"cell": {"a": 9.534, "c": 7.857}, "sites": [["Na", "3a", 0, 0, 0], ["Fe", "9d", 0.5407, 0, 0], ["C", "3b", 0, 0, 0.5], ["C", "9e", 0.4566, 0, 0.5], ["O", "9e", 0.5932, 0, 0.5], ["O", "9e", 0.8655, 0, 0.5], ["O", "18f", 0.0071, 0.206, 0.1879]], "relaxed_in": "r²SCAN+U (U = 2.5 eV on Fe)", "starting_structure": "a calculated one from the Alexandria database"}, "ground_state": {"method": "r²SCAN+U", "program": "dft", "energy_above_hull_meV_per_atom": 29, "magnetic_order": "antiferromagnetic", "kind_of_order_is_decided_in_this_method": false}, "notes_on_the_results": {"notes": ["In the calculated order, spins are parallel out to 3.34 Å, and opposed in 2/3 of the Fe–Fe pairs at 4.31 Å and in 2/3 at 4.81 Å. The real crystal's pattern can be another.", "It isn't an altermagnet, since a translation takes one spin's atoms to the other's, which makes the two spins' bands the same at every k-point. None of the orders that were searched is one.", "The remaining notes are on the crystal's structure and ground state.", "The magnetic order is undecided, since the lowest states are too close to rank with confidence.", "The ground state's Fermi level lies about 0.2 eV above a gap of about 1.1 eV, with 4 electrons between them for every 40 atoms, and less than 0.1 eV below a gap of about 2.1 eV, with 2 holes between them for every 40 atoms. A functional without exact exchange, or a high symmetry, can spread out a carrier that the real crystal traps.", "The crystal comes out as a metal with its U, which suits insulators: a U favours moments, and an order of charges or orbitals that would open a gap can be missed."]}}